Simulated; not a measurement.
{"fragment": "CH3C(O)CC(CH3)O", "formula": "C5H6O2", "face": "CsCl-type RuSi(110)", "about": "Part of a network of reactions for the thermal atomic layer deposition of RuSi on itself. The slab was cut from the crystal at rev-vdW-DF2's lattice (a = 2.931 Å), and is 6.3 Å thick, with its lowest 50% of atoms held and Ru and Si outermost. In rev-vdW-DF2 it had the lowest surface energy of 8 endings of 5 low-index faces that aren't polar, each in its smallest cell, at chemical potentials midway between those of the film's equilibria with its two neighbouring solids. In rev-vdW-DF2's tests of this slab with Cl, CO and an adatom, a finer k-mesh than the energies' moved an energy of adsorption by up to 0.03 eV (1.5%), a wider cell (where the site was the same) by 0.02 eV (1.1%), and more held layers by 0.04 eV (2.2%), where the percentages are of those energies' mean size. The film is taken to be this form of the crystal, though it may grow in another, or be amorphous.", "method": "Plane-wave PAW DFT. rev-vdW-DF2 made the structures and vibrations, from starts that learned potentials proposed, and r²SCAN+rVV10, optB88-vdW and RPBE are single points on those structures. optB88-vdW is close kin to rev-vdW-DF2, so their agreement shows little, and RPBE has no dispersion, so it binds large fragments too weakly. A star marks what is adsorbed. Each fragment is alone in its cell on a clean face, where a film that grows is crowded and rough. Energies are electronic, with no zero-point energy unless they say so. The slab is Ru32Si32, with its lowest 32 atoms held, in a cell of 0.97 nm² by 25 Å, with a dipole correction. Its k-mesh is 2×2 shifted for structures and 3×3 for energies, which are extrapolated from a Gaussian smearing of 0.2 eV. Each energy had a search for lower electronic states. rev-vdW-DF2's also tested for a magnet, and the other methods have spin only where it found one. Free molecules and solids were relaxed in rev-vdW-DF2 too, in cells and meshes of their own, and each method has one cutoff for them and the slab. Atoms count as bonded within 1.22 times the sum of their covalent radii plus 0.1 Å, and hollows of different stacking aren't told apart. Wavenumbers are with the slab held still, so by the reduced mass the stretch of a bond to one of its atoms is too low, by up to about half where that atom is much the lighter.", "search": "The learned potential PET-MAD relaxed 112 starts, which were made by docking it at random sites. It then tried 96 changes to the lowest. Another learned potential relaxed 144 more starts. DFT relaxed 5 of the proposed structures.", "known_errors": ["Against 9 binding energies of H, O and small molecules on Ru, Rh and Ir, derived from measurements, the mean absolute error was 0.33 eV (29% of the mean size) in rev-vdW-DF2, 0.49 (43%) in r²SCAN+rVV10, 0.33 (29%) in optB88-vdW and 0.29 (25%) in RPBE. In rev-vdW-DF2, all of them were too strong. RPBE's error is mostly that of NH₃ and two alkanes, which it binds too weakly or not at all. In rev-vdW-DF2, 7 differences between them of over 0.2 eV (0.61 on average) were 25% off, and 100% had the right sign. So rev-vdW-DF2 missed our pass mark (0.2 eV and 25%, with differences under 50% off and 85% right in sign). Trends between faces are barely tested. No measured case had a halogen, a precursor or a large ligand, or was on Mo or a compound.", "A random 75 early fragments were searched again, about three times as hard and from another seed. In rev-vdW-DF2 that found a state over 0.1 eV lower (3% of a mean formation energy) in 6 of them, by at most 0.8 eV. The larger ones among them had had about 50 to 65 starts on PET-MAD, where later ones have 112."], "formation_energy_eV": {"reaction": "5 CH4(g) + 2 H2O(g) → CH3C(O)CC(CH3)O* + 9 H2(g)", "rev-vdW-DF2": 4.67, "r²SCAN+rVV10": 5.43, "optB88-vdW": 4.35, "RPBE": 6.58, "range": "2.23 eV, 42% of their mean size (1.08 eV without RPBE)", "signs": "agree"}, "in_rev-vdW-DF2": {"bonded": "O to 1 Si (×2); C to 1 Ru", "bonds_to_the_slab_Å": {"O6–Si(s)": [1.78], "C7–Ru(s)": [2.14], "O13–Si(s)": [1.78]}, "own_bonds_Å": {"C1–C5": 1.5, "C5–O6": 1.32, "C5–C7": 1.41, "C7–C8": 1.41, "C8–C9": 1.5, "C8–O13": 1.32}, "bader_charge_e": -1.3, "bader_charges_e": {"C1": 0.03, "C5": 0.64, "O6": -1.31, "C7": -0.19, "C8": 0.64, "C9": 0.03, "O13": -1.31}, "work_function_eV": {"clean": 5.14, "with_it": 3.97}, "d_band_centre_of_the_bonded_atoms_when_clean_eV": -1.33, "largest_move_of_a_slab_atom_Å": 0.44, "poses_and_their_eV_above_it_on_the_structures_mesh": [["O to 1 Si (×2); C to 1 Ru", 0.0], ["O to 1 Si (×2); C to 2 Ru", 0.22], ["O to 1 Ru; C to 1 Ru and 1 Si; C to 1 Ru; O to 1 Si", 0.25], ["C to 1 Ru (×2); O to 1 Si (×2); C to 2 Ru and 1 Si", 0.64]], "structure_Å": "C1 0.00 0.00 4.21; H2 -1.04 0.37 4.18; H3 0.57 0.71 4.83; H4 0.01 -0.99 4.66; C5 0.52 0.02 2.80; O6 0.21 1.16 2.20; C7 1.12 -1.04 2.10; C8 1.72 -2.10 2.80; C9 2.25 -2.08 4.20; H10 3.28 -2.44 4.18; H11 1.68 -2.78 4.84; H12 2.24 -1.08 4.66; O13 2.03 -3.24 2.20; Si(s) 0.27 1.33 0.43; Ru(s) 1.12 -1.04 -0.04; Si(s) 1.97 -3.41 0.43"}, "run_times": ["a search for a fragment's poses with the learned potential PET-MAD (77 atoms): 468 s on 16 vCPUs (AMD EPYC).", "relaxations with a learned potential, and not DFT (77 atoms): 45 s on one shared H100.", "rev-vdW-DF2 relaxation of a slab, 6 runs (64 to 77 atoms): 22 to 279 s each on 16 vCPUs (AMD EPYC, Intel Xeon).", "rev-vdW-DF2 single point on a slab, with a search for lower electronic states, 3 runs (64 to 77 atoms): 13 to 206 s each on 16 vCPUs (AMD EPYC).", "r²SCAN+rVV10 single point on a slab, with a search for lower electronic states, 2 runs (64 to 77 atoms): 79 to 92 s each on 16 vCPUs (AMD EPYC).", "optB88-vdW single point on a slab, with a search for lower electronic states, 2 runs (64 to 77 atoms): 22 to 40 s each on 16 vCPUs (AMD EPYC).", "RPBE single point on a slab, with a search for lower electronic states, 2 runs (64 to 77 atoms): 19 to 55 s each on 16 vCPUs (AMD EPYC, Intel Xeon).", "rev-vdW-DF2 force constants of an adsorbate by finite differences in the DFT code, 3 runs (77 atoms): 234 to 325 s each on 16 vCPUs (AMD EPYC, Intel Xeon)."]}